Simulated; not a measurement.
{"formula": "BaMgPdAl", "space_group": "R3m", "property": "Bader charges", "method": {"name": "r²SCAN, with Bader's analysis of the density", "program": "our DFT code", "known_error": "In our tests on over 100 crystals, our DFT code's and VASP's mean charges of an element differed by 0.01 e in the median, and by about 0.3 e at most, in perchlorates, where our DFT code's match a calculation with all the electrons."}, "notes": ["A Bader charge is not an oxidation state: in a salt it's usually smaller, and in an alloy it also counts how the atoms share the space.", "Our own script averages the atoms' charges, and gives any maximum of the density on a bond between two like atoms of a non-metal or metalloid to those atoms.", "Electrons between the atoms, as in an electride, count as an atom's unless the density has a maximum there."], "values": {"mean_charges_e": {"Ba": 1.12, "Mg": 1.19, "Pd": -2.68, "Al": 0.36}, "mean_basin_volumes_Å3": {"Ba": 33.8, "Mg": 12.8, "Pd": 41.8, "Al": 20.9}}, "structure": {"cell": {"a": 4.509, "c": 18.626}, "sites": [["Ba", "3a", 0, 0, 0], ["Mg", "3a", 0, 0, 0.186], ["Pd", "3a", 0, 0, 0.4755], ["Al", "3a", 0, 0, 0.7987]], "relaxed_in": "r²SCAN", "starting_structure": "a calculated one from the Alexandria database"}, "ground_state": {"method": "r²SCAN", "program": "our DFT code", "energy_above_hull_meV_per_atom": 101, "magnetic_order": "none"}, "run_times": {"this_property": ["Our DFT code, r²SCAN single point with Bader charges (4 atoms, 2,646 k-points): 25 s on 4 vCPUs (Intel Xeon)."]}}